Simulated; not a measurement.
{"formula": "NaLi2CeSb2", "space_group": "P-3m1", "property": "orbital make-up of the electronic states", "method": {"name": "r²SCAN, with Löwdin's projections of the states", "program": "our DFT code", "known_error": "In our tests on 61 crystals, our DFT code and VASP agreed within 0.05 eV on a centre and 1 point on a share nine times in ten, but another choice of orbitals often changes a share by 10 to 60% of itself, and typically moves a centre by 0.1 eV, or by 0.3 for an early metal's d and 0.7 for a metal's p."}, "notes": ["Our DFT code projects the states on free atoms' orbitals, made orthogonal by Löwdin's method, and our own script averages over energy, so counts and shares are approximate.", "A shell's centre is the mean energy of the middle 80% of its filled states, over all its element's atoms, and its marks are the means around their 10% and 90% points. Its count includes its share of the bonds, so a formally empty shell has one too.", "Energies are from the valence-band top, and states are counted down to −12 eV, or −17 for Ce 5d, Sb 5s and Sb 5p. A shell may have gaps between its marks, so its centre is a mean and needn't be a level. Weight in a distant band can pull a mark far out, and the centre too.", "The shares of the highest filled and the lowest empty state are means over any states that are degenerate with them. Those within 0.3 eV can differ, since a flatter band nearby can outweigh that state.", "The rest of the states lies in shells that aren't named, such as most elements' outer s, or in no orbital, as between the atoms. Most metals' empty p shells aren't projected on, so their neighbours' counts and shares take in part of that weight.", "The d shell of Ce is wide enough to take in part of the neighbours' states, so its weight in the filled states can be too high.", "These states are calculated without spin–orbit coupling, which would split Ce 4f and Sb 5p.", "The remaining notes are on the crystal's structure and ground state.", "r²SCAN leaves the 4f electron of trivalent Ce at the Fermi level, which can make an insulator a metal. A partly filled 4f shell has several states in r²SCAN, and a calculation can end in one that is up to 0.1 eV per atom above the lowest.", "In our tests on intermetallic compounds and pnictides of trivalent Ce, HSE06 narrowed the gap in over a third, and widened it in most others. So the gap in r²SCAN can be too wide as well as too narrow.", "With spin–orbit coupling a gap in r²SCAN is usually too narrow, so it needn't be nearer the real one than the gap without.", "r²SCAN can choose the wrong magnetic order, or give one to a crystal that really has none."], "values": {"filled_shells": {"Ce 5d": {"electrons_per_atom": 1.9, "centre_eV": null, "lower_mark_eV": null, "upper_mark_eV": -1.0}, "Ce 4f": {"electrons_per_atom": 1.2, "centre_eV": -0.12, "lower_mark_eV": -0.9, "upper_mark_eV": 0.0}, "Sb 5s": {"electrons_per_atom": 1.6, "centre_eV": -8.62, "lower_mark_eV": -9.0, "upper_mark_eV": -7.9}, "Sb 5p": {"electrons_per_atom": 4.3, "centre_eV": -1.76, "lower_mark_eV": -2.9, "upper_mark_eV": -0.8}}, "shares_within_0.3_eV_of_the_valence_band_top_percent": {"Ce 4f": 91, "Sb 5p": 7, "Ce 5d": 1, "the rest": 1}, "shares_within_0.3_eV_of_the_conduction_band_bottom_percent": {"Ce 4f": 82, "Ce 5d": 12, "Sb 5p": 2, "the rest": 4}, "shares_of_the_highest_filled_state_percent": {"Sb 5p": 66, "Ce 4f": 31, "the rest": 3}, "shares_of_the_lowest_empty_state_percent": {"Ce 5d": 83, "Sb 5p": 4, "the rest": 13}}, "structure": {"cell": {"a": 4.71, "c": 7.582}, "sites": [["Na", "1a", 0, 0, 0], ["Li", "2d", "1/3", "2/3", 0.1568], ["Ce", "1b", 0, 0, 0.5], ["Sb", "2d", "1/3", "2/3", 0.7479]], "relaxed_in": "r²SCAN", "starting_structure": "a calculated one, made by putting other elements into a structure from the Materials Project or the Crystallography Open Database and relaxing it with the learned potential PET-OMat"}, "ground_state": {"method": "r²SCAN", "program": "our DFT code", "energy_above_hull_meV_per_atom": 0, "magnetic_order": "antiferromagnetic"}, "notes_on_the_results": {"notes": ["Part of Ce 5d lies far down, among the s bands, which pull its lower mark down to −7.0 eV, and can pull its centre too, which comes out at −2.16 eV, so neither is given as a value."]}, "run_times": {"this_property": ["Our DFT code, r²SCAN single point with density of states (12 atoms, 96 k-points, 672-point k-mesh for the density of states, spin-polarised): 80 s on 16 vCPUs (Intel Xeon)."]}}